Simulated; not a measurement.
{"fragment": "SiCl2", "formula": "SiCl2", "covered_by": "Si*, 16 in the cell, or 15.7 a nm²", "face": "Ru(0001)", "about": "Part of a network of reactions for the thermal atomic layer deposition of Ru on itself. The slab was cut from the crystal at rev-vdW-DF2's lattice (a = 2.711, c = 4.276 Å), and is 6.4 Å thick, with its lowest 50% of atoms held. In rev-vdW-DF2's tests of this slab with Cl, CO and an adatom, a finer k-mesh than the energies' moved an energy of adsorption by up to 0.01 eV (0.5%), a wider cell (where the site was the same) by 0.01 eV (0.6%), and more held layers by 0.07 eV (3.3%), where the percentages are of those energies' mean size.", "method": "Plane-wave PAW DFT in our DFT code. rev-vdW-DF2 made the structures and vibrations, from starts that learned potentials proposed, and r²SCAN+rVV10, optB88-vdW and RPBE are single points on those structures. optB88-vdW is close kin to rev-vdW-DF2, so their agreement shows little. RPBE has no dispersion, so it binds large fragments too weakly, to the slab and to each other. A star marks what is adsorbed. Energies are electronic, with no zero-point energy unless they say so. PET-MAD ran with D3 dispersion. The slab is Ru64, with its lowest 32 atoms held, in a cell of 1.02 nm² by 25 Å, with a dipole correction. Its k-mesh is 2×2 shifted for structures and 3×3 shifted for energies, which are extrapolated from a Gaussian smearing of 0.2 eV. Each energy had a search for lower electronic states. rev-vdW-DF2's also tested for a magnet, and the other methods have spin only where it found one. In a bond or a structure the slab's atoms are marked (s) and the layer's (l), and z is from the slab's highest atom under the layer alone. Atoms count as bonded within 1.22 times the sum of their covalent radii plus 0.1 Å, and hollows of different stacking aren't told apart. Wavenumbers are with the slab held still, so by the reduced mass the stretch of a bond to one of its atoms is too low, by up to about half where that atom is much the lighter. The layer is held still too, so the stretch of a heavy atom's bond to one of its light atoms can be several times too low. The layer serves as the surface. Its atoms stay near their places in the lowest arrangement found in which all touch the slab, and none of the slab's moves by over about 1.8 Å. Each energy is taken against that layer alone. Whatever the equation names is added to the whole layer. Whether such a layer would form, or last at a process's temperature, isn't tested here.", "the_layer_alone_in_rev-vdW-DF2": {"copies_by_their_bonds": {"Si to 3 Ru": 16}, "contacts_of_bonding_length_between_copies": {"Si–Si": 48}}, "known_errors": ["Against 9 binding energies of H, O and small molecules on Ru, Rh and Ir, derived from measurements, the mean absolute error was 0.33 eV (29% of the mean size) in rev-vdW-DF2, 0.49 (43%) in r²SCAN+rVV10, 0.33 (29%) in optB88-vdW and 0.29 (25%) in RPBE. In rev-vdW-DF2, all of them were too strong. RPBE's error is mostly that of NH₃ and two alkanes, which it binds too weakly or not at all. In rev-vdW-DF2, 7 differences between them of over 0.2 eV (0.61 on average) were 25% off, and 100% had the right sign. So rev-vdW-DF2 missed our pass mark (0.2 eV and 25%, with differences under 50% off and 85% right in sign). Trends between faces are barely tested. No measured case had a halogen, a precursor or a large ligand, or was on Mo or a compound.", "That check is of clean faces. Among spectators only two values were checked, water's binding among O on Ru and CO's barrier to burning among O on Rh (with 0.44 of a layer, against the measured 0.5), and the mean absolute error was 0.18 eV (20% of the mean size) in rev-vdW-DF2, 0.33 (37%) in r²SCAN+rVV10, 0.18 (21%) in optB88-vdW and 0.27 (30%) in RPBE. These are too few for a pass.", "A lower arrangement may exist. A fragment that is no step's reactant has seldom had such a start.", "Of 161 random states and tops on covered faces, a search twice as long from another seed found one lower by over 0.1 eV for 29 (18%), by 1.12 eV at most, and only a higher one for 25. It found one for 1 of the 2 that had none.", "In 14 random cases with no spin in the narrower cells, VASP's r²SCAN+rVV10 gave the saddles' heights over their two ends within 0.008 eV of this program's on average (1.0% of their mean size), and 0.04 eV at worst."], "search": "The learned potential PET-MAD relaxed 112 starts, and then 64 changes to the lowest. Another learned potential relaxed the lowest again, with more starts. DFT relaxed 3 of the proposed structures.", "reaction": "SiCl2(g) → SiCl2*", "its_energy_eV": {"covered": {"rev-vdW-DF2": -2.14, "r²SCAN+rVV10": -2.7, "optB88-vdW": -2.05, "RPBE": -1.42, "range": "1.28 eV, 62% of their mean size (0.65 eV without RPBE)", "signs": "agree"}, "clean": {"rev-vdW-DF2": -3.36, "r²SCAN+rVV10": -3.9, "optB88-vdW": -3.27, "RPBE": -2.49}}, "rise_from_the_clean_face_eV": {"rev-vdW-DF2": 1.22, "r²SCAN+rVV10": 1.2, "optB88-vdW": 1.21, "RPBE": 1.07, "range": "0.15 eV, 13% of their mean size (0.02 eV without RPBE)", "signs": "agree"}, "in_rev-vdW-DF2": {"bonded": "Si to 3 Si", "bonded_on_the_clean_face": "Cl to 1 Ru; Si to 3 Ru", "bonds_to_the_slab_Å": {"Si2–Si(l)": [2.4, 2.4, 2.85]}, "own_bonds_Å": {"Cl1–Si2": 2.07, "Si2–Cl3": 2.09}, "bader_charge_e": -0.01, "bader_charges_e": {"Cl1": -0.71, "Si2": 1.42, "Cl3": -0.72}, "work_function_eV": {"the_layer_alone": 5.33, "with_it": 5.39}, "wavenumbers_cm-1": "40 51 66 97 144 239 280 478 522", "structure_Å": "Cl1 0.00 0.00 5.21; Si2 -0.02 -1.52 3.80; Cl3 -0.03 -3.19 5.06; Si(l) 1.49 -1.81 1.95; Si(l) -0.01 0.62 1.92; Si(l) -1.52 -1.81 1.95"}, "doubts": ["Some of these results are doubtful; see the notes after them."], "notes_on_the_results": {"doubts": ["The layer itself may not last. In rev-vdW-DF2 a structure of it in which a copy rose out of contact with the slab lay 0.62 eV lower, and was set aside."]}, "run_times": ["a search for a fragment's layers with the learned potential PET-MAD (86 atoms): 1,168 s on 16 vCPUs (AMD EPYC).", "anneals by molecular dynamics, and relaxations with a learned potential, and not DFT (80 atoms): 99 s on one shared H100.", "relaxations with a learned potential, and not DFT, 2 runs (80 to 83 atoms): 1 to 15 s each on one shared H100.", "rev-vdW-DF2 relaxation of a slab in our DFT code, 7 runs (80 to 83 atoms): 40 to 241 s each on 16 vCPUs (AMD EPYC, Intel Xeon).", "rev-vdW-DF2 single point on a slab in our DFT code, with a search for lower electronic states, 4 runs (80 to 83 atoms): 21 to 290 s each on 16 vCPUs (AMD EPYC).", "a search for a fragment's poses with the learned potential PET-MAD (83 atoms): 393 s on 16 vCPUs (AMD EPYC).", "r²SCAN+rVV10 single point on a slab in our DFT code, with a search for lower electronic states, 2 runs (80 to 83 atoms): 127 to 158 s each on 16 vCPUs (AMD EPYC).", "optB88-vdW single point on a slab in our DFT code, with a search for lower electronic states, 2 runs (80 to 83 atoms): 62 to 128 s each on 16 vCPUs (Intel Xeon).", "RPBE single point on a slab in our DFT code, with a search for lower electronic states, 2 runs (80 to 83 atoms): 56 to 73 s each on 16 vCPUs (Intel Xeon).", "rev-vdW-DF2 force constants of an adsorbate by finite differences in our DFT code (83 atoms): 395 s on 16 vCPUs (Intel Xeon)."]}